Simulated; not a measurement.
{"formula": "Rb2NbTe2S", "space_group": "P-1", "property": "relaxed structure and formation energy", "method": {"name": "r²SCAN+rVV10", "program": "dft"}, "notes": ["A learned potential took the relaxation's first steps, and DFT finished it. No distortion of lower symmetry was looked for, except any that an order of spins or orbitals brings, so the crystal may be unstable against one.", "The values with spin–orbit coupling rest on a further run, with no atom moved. All the others leave it out.", "The hull is built from a list of measured and predicted phases of these elements, in the same method. Most of those were relaxed by a learned potential and then loosely by DFT, which in a few left the potential's cell as it was.", "In our tests the cohesive energies of 22 transition metals missed by 0.4 eV per atom on average, and a compound carries its elements' errors in proportion.", "A label such as Rb1 counts that element's sites, in the structure's order.", "The formation energy is relative to bcc Rb, bcc Nb, trigonal Te and orthorhombic S₈.", "Our list of phases has no other structure of this formula, so none was compared.", "Without spin–orbit coupling, a narrow gap in r²SCAN+rVV10 of a compound of Sb, Te, Hg or Tl can be too wide as well as too narrow."], "structure": {"cell": {"a": 7.396, "b": 8.063, "c": 8.947, "alpha": 77.07, "beta": 69.25, "gamma": 69.19}, "sites": [["Rb", "2i", 0.0851, 0.1725, 0.1676], ["Rb", "2i", 0.3331, 0.581, 0.3192], ["Nb", "2i", 0.3867, 0.045, 0.6595], ["Te", "2i", 0.1592, 0.3686, 0.7332], ["Te", "2i", 0.3928, 0.8046, 0.9102], ["S", "2i", 0.2785, 0.9488, 0.4833]], "relaxed_in": "r²SCAN+rVV10", "before_relaxation": {"source": "a calculated one from the Open Quantum Materials Database", "space_group": "P-1", "cell": {"a": 7.534, "b": 8.24, "c": 9.103, "alpha": 77.6, "beta": 70.67, "gamma": 68.7}, "sites": [["Rb", "2i", 0.1044, 0.1822, 0.1466], ["Rb", "2i", 0.3285, 0.5837, 0.3171], ["Nb", "2i", 0.3846, 0.045, 0.6555], ["Te", "2i", 0.1718, 0.3699, 0.7215], ["Te", "2i", 0.3785, 0.8064, 0.9012], ["S", "2i", 0.2814, 0.9636, 0.4694]]}}, "values": {"formation_energy_eV_per_atom": -1.099, "energy_above_hull_meV_per_atom": 50, "cohesive_energy_eV_per_atom": 3.85, "band_gap_eV": 1.09, "gap_is_direct": false, "least_direct_gap_eV": 1.27, "density_g_per_cm3": 3.95, "volume_Å3_per_atom": 38.62, "magnetic_order": "none", "formation_energy_with_spin_orbit_eV_per_atom": -1.096, "band_gap_with_spin_orbit_eV": 1.08, "least_direct_gap_with_spin_orbit_eV": 1.27, "dimensions_of_bonding": 3, "is_polar": false, "nearest_neighbours_Å": {"Nb–S": 2.36, "Nb–Te": 2.62, "Rb–S": 3.43}, "neighbours": {"Rb1": "2 S at 3.47 and 3.53 Å and 5 Te at 3.65 to 3.78 Å", "Rb2": "1 S at 3.43 Å and 5 Te at 3.65 to 3.77 Å [RbSTe₅ octahedron, angles 69 to 108°]", "Nb": "2 S at 2.36 and 2.37 Å (106° apart), 2 Te at 2.62 and 2.63 Å and 1 Nb at 2.86 Å [NbS₂Te₂ tetrahedron, angles 106 to 114°]", "Te1": "1 Nb at 2.63 Å and 5 Rb at 3.65 to 3.78 Å", "Te2": "1 Nb at 2.62 Å and 5 Rb at 3.65 to 3.77 Å", "S": "2 Nb at 2.36 and 2.37 Å (74° apart) and 3 Rb (1 at 3.43, 1 at 3.47 and 1 at 3.53 Å)"}, "lowest_mixture_of_other_formulas": [{"formula": "Rb3NbTe4", "space_group": "Pnma", "share_of_atoms": 0.561, "formation_energy_eV_per_atom": -0.991, "structure_is_by_analogy": true}, {"formula": "RbNb2S4", "space_group": "Pbcm", "share_of_atoms": 0.2, "formation_energy_eV_per_atom": -1.457, "structure_is_by_analogy": true}, {"formula": "Rb5Te3", "space_group": "I4/m", "share_of_atoms": 0.14, "formation_energy_eV_per_atom": -1.175, "structure_is_by_analogy": true}, {"formula": "RbNb6S8", "space_group": "P-3", "share_of_atoms": 0.099, "formation_energy_eV_per_atom": -1.385, "structure_is_from": "the Materials Project"}], "energy_above_that_mixture_meV_per_atom": 50}, "notes_on_the_results": {"notes": ["Through its 2 Te and 2 S, Nb shares an edge with 1 Nb. That count leaves out Rb.", "No moments survive from a start with parallel spins.", "The band gap is indirect, from a point near k = (0.55, 0.28, 0.64) to Γ. The least direct gap lies at the zone-boundary point k = (0.5, 0, 0.5). Here k is in the reciprocal axes of the conventional cell."], "on_the_method": {"known_error": "On compounds with a large volume per atom in our tests, it missed measured formation enthalpies by 0.06 eV per atom and volumes by 1.7% on average. Its competing phases and elements may have used any of our builds. Put on one zero, their energies agreed within 0.13 meV per atom in nine of ten, but about one magnetic run in fifty ended in another state."}}, "run_times": {"relaxation_and_ground_state": ["The learned potential PET-MAD, first guess at the structure, which DFT may not use (12 atoms): 18 s on 4 vCPUs (AMD EPYC).", "r²SCAN+rVV10 single point (12 atoms, 3×3×3 k-mesh, spin-polarised): 14 s on 16 vCPUs (Intel Xeon).", "r²SCAN+rVV10 single point (12 atoms, 18 k-points): 9 s on 4 vCPUs (Intel Xeon).", "r²SCAN+rVV10 relaxation, 2 runs (12 atoms): 13 s (3×3×3 k-mesh, 7 steps) and 17 s (80 k-points, 2 steps) on 16 vCPUs (Intel Xeon).", "r²SCAN+rVV10 single point with band energies, 3 runs (12 atoms, 3×3×3 k-mesh): from 10 s (bands at 30 k-points) to 33 s (bands at 91 k-points) on 16 vCPUs (Intel Xeon), summing to 56 s.", "r²SCAN+rVV10+SOC single point with band energies (12 atoms, 18 k-points, bands at 12 k-points): 17 s on 16 vCPUs (Intel Xeon).", "Together these used 33 vCPU-minutes."]}}